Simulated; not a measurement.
{"subject": "Diffusion of one Hf adatom at a B step (with a triangular microfacet) of Rh(111)", "series": ["Adatoms at a B step (with a triangular microfacet) of Rh(111), in which the adatom changes", "Hf adatoms at a B step (with a triangular microfacet) of metals' close-packed faces, in which the substrate's metal changes"], "substrate": "The cell has Rh₉₆ and one adatom, in 10.69 × 12.54 Å at 90°, and is 24.7 Å high. It was cut from the fcc crystal (a = 3.780 Å in PBEsol), with close-packed rows along x, and its lowest 48 atoms are held. The slab is the vicinal (3 3 2) face, whose straight steps have no kinks and lie only five or six rows apart. The clean slab was relaxed in each semilocal method, also from one random shake, which found nothing lower by over 0.02 eV. No other reconstruction was tried, whatever the real face does.", "method": {"PBEsol": "Plane-wave PAW in the DFT code, with a cutoff of 420 eV (the middle of a smooth one), 3 × 3 k-points centred on Γ, Gaussian smearing of 0.15 eV extrapolated to zero, and a dipole correction. Sites and saddles were run without spin, unless a test of each found a lower magnetic state. Each site and saddle is converged to 0.03 eV/Å on DFT's own forces, and each saddle's DFT curvature along its path is negative or nearly zero, unless a doubt says otherwise. Forces had an SCF tolerance of 1e-6 eV an atom, which is looser than the default. Each energy had the default, and the program's search for lower electronic states. In a magnetic slab that search keeps the order of the slab's moments.", "r²SCAN+rVV10": "Converged in the same way at its own lattice constant (+0.2%), with a cutoff of 450 eV. Its points began at PBEsol's, and it had no search of its own for other sites or paths.", "RPBE": "Converged in the same way at its own lattice constant (+1.9%), with a cutoff of 420 eV. Its points began at PBEsol's, and it had no search of its own for other sites or paths.", "search": "The learned potential PET-MAD-S v1.6.0, corrected to this case's 32 PBEsol points, proposed the structures. From 19 unlike places it found 7 sites and traced 5 paths between sites, and 1 exchange with one surface atom, of which DFT followed the lowest if it came within about 0.6 eV of the hops. Every energy here is DFT's, but which sites a saddle joins, and the stability of each point in other directions, rest on that corrected potential.", "left_out": "The energies have no zero-point or thermal part, and no spin–orbit coupling. The cell is neutral, and the surface has no defects but those named."}, "known_errors": ["Against 5 measured barriers along steps, r²SCAN+rVV10's median error is 35% (0.27 eV), and against 10 measured Ehrlich–Schwoebel barriers it is 0.15 eV (120% of their mean size), with 0.68 eV the worst. PBEsol's are 39% and 136%, and RPBE's 30% and 98%. Always guessing the median measured value would err by 18% and 0.05 eV (44%), so both miss our marks. It was noticed afterwards that one measured descent probably counts from a trap at the step's brink. Counted so, r²SCAN+rVV10's median error falls to 0.10 eV (85%), which still misses. Real steps have kinks, at which descent can be easier. On flat faces, mostly of metals, r²SCAN+rVV10's barriers have a median error of 26% against 87 measurements, which misses our mark of 20%.", "Against 26 measured adsorption energies of metal atoms, nearly all on metals, r²SCAN+rVV10's median error is 26% (0.53 eV; always guessing the measured median gives 15%), and it binds too strongly in 21. That misses our mark of 10%.", "A harder search from other starts, begun on another potential, was made for 7 random cases of this sort (1 slower one had not ended, and may do worse). It changed none of 27 barriers by over 0.03 eV, and 1 more had a value in only one of the searches. Rearranged structures are only met by chance, and it met one over 0.1 eV below the usual search's lowest in none of those cases.", "In 4 random cases at steps, one more layer with a finer k-mesh and more vacuum changed barriers by a mean of 0.02 eV (4% of their mean size) and at most 0.05 eV, and adsorption energies by a mean of 0.01 eV (1% or less of their mean size) and at most 0.01 eV. It changed one case's Ehrlich–Schwoebel barriers by more, from +0.09 to -0.06 eV by a hop, and from -0.07 to -0.16 by exchange. Wider terraces weren't tried. "], "meanings": "An adsorption energy is from the clean slab and the free atom, and is negative where the atom binds. The terrace's hop runs along the step, between the first and second rows behind the edge's own. A barrier for descending counts from the lowest site at the brink, or from the terrace's if the brink has none. An Ehrlich–Schwoebel barrier is the descent's saddle less that of the terrace's hop. In an exchange the adatom takes the place of an atom of the edge, and pushes it out to the step's foot. Exchange on the terrace and along the foot isn't covered, though on some (100) faces it is the terrace's easier move.", "doubts": ["Some of these results are doubtful; see the notes after them."], "energies_eV": {"barrier for hopping on the terrace": {"PBEsol": 0.318, "r²SCAN+rVV10": 0.331, "RPBE": 0.294}, "barrier for hopping along the step's foot": {"PBEsol": 0.414, "r²SCAN+rVV10": 0.406, "RPBE": 0.363}, "barrier for descending by a hop": {"PBEsol": 1.097, "r²SCAN+rVV10": 1.124, "RPBE": 1.011}, "Ehrlich–Schwoebel barrier, by a hop": {"PBEsol": 0.917, "r²SCAN+rVV10": 0.963, "RPBE": 0.84}, "barrier for descending by exchange": {"PBEsol": 0.329, "r²SCAN+rVV10": 0.244, "RPBE": 0.248}, "Ehrlich–Schwoebel barrier, by exchange": {"PBEsol": 0.149, "r²SCAN+rVV10": 0.084, "RPBE": 0.077}, "energy at the step's foot, from the terrace": {"PBEsol": -0.901, "r²SCAN+rVV10": -0.906, "RPBE": -0.754}, "adsorption energy at the step's foot": {"PBEsol": -9.119, "r²SCAN+rVV10": -8.803, "RPBE": -7.658}}, "agreement_between_methods": ["The barrier for hopping along the step's foot spans 0.051 eV among these 3 methods, or 13% of their mean size.", "The adsorption energy at the step's foot spans 1.461 eV among these 3 methods, or 17% of their mean size.", "Of descent by a hop and descent by exchange, descent by exchange is lower in PBEsol, r²SCAN+rVV10 and RPBE.", "They agree on the sign of each energy that more than one of them gives."], "rates_per_second": {"about": "At 25, 100, 250 and 400 °C, for crossing one copy of that saddle from the site that its barrier counts from, by transition-state theory with no tunnelling or recrossing. Every method takes PBEsol's prefactors, which treat the adatom alone, on a held slab, as a quantum harmonic oscillator. The prefactors haven't been checked against measurements, and an error of 0.1 eV in a barrier changes a rate 49-fold at 25 °C and 5.6-fold at 400 °C.", "hopping on the terrace": {"prefactor": "1.8e12, 1.8e12, 1.8e12, 1.8e12 (from vibrations of 2.2, 2.3 and 5.3 THz at the site, and 2.9 and 5.3 THz across the saddle)", "PBEsol": "7.5e6, 9.0e7, 1.5e9, 7.4e9", "r²SCAN+rVV10": "4.5e6, 6.0e7, 1.1e9, 5.9e9", "RPBE": "1.9e7, 1.9e8, 2.6e9, 1.1e10", "fastest_over_slowest": "4.2, 3.2, 2.3, 1.9"}, "hopping along the step's foot": {"prefactor": "1.2e12, 1.2e12, 1.2e12, 1.2e12 (from vibrations of 1.7, 2.6 and 4.4 THz at the site, and 4.0 and 4.2 THz across the saddle)", "PBEsol": "1.2e5, 3.1e6, 1.2e8, 9.5e8", "r²SCAN+rVV10": "1.6e5, 3.9e6, 1.5e8, 1.1e9", "RPBE": "8.7e5, 1.5e7, 3.8e8, 2.3e9", "fastest_over_slowest": "7.3, 4.9, 3.1, 2.4"}, "descending by a hop": {"prefactor": "1.7e12, 1.7e12, 1.7e12, 1.7e12 (from vibrations of 2.2, 2.4 and 5.3 THz at the site, and 3.1 and 5.2 THz across the saddle)", "PBEsol": "5.0e-7, 2.6e-3, 4.7e1, 1.1e4", "r²SCAN+rVV10": "1.7e-7, 1.1e-3, 2.6e1, 6.6e3", "RPBE": "1.4e-5, 3.8e-2, 3.1e2, 4.7e4", "fastest_over_slowest": "81, 34, 12, 7"}, "descending by exchange": {"prefactor": "1.8e12, 1.8e12, 1.8e12, 1.8e12 (assumed to be that for hopping on the terrace, so these rates may be tenfold off or more)", "PBEsol": "4.9e6, 6.4e7, 1.2e9, 6.1e9", "r²SCAN+rVV10": "1.3e8, 9.0e8, 7.9e9, 2.6e10", "RPBE": "1.1e8, 7.9e8, 7.2e9, 2.5e10", "fastest_over_slowest": "27, 14, 6.6, 4.3"}}, "sites_and_saddles_in_PBEsol": {"terrace site": {"nearest_neighbours_A": "3 Rh at 2.42", "distance_beyond_the_edge's_row_A": -3.77, "height_over_the_edge's_row_A": 1.9, "most_displaced_atom_of_the_slab": "Rh, by 0.12 Å", "adatom's_Bader_charge_e": 1.23, "adatom's_Hirshfeld_moment_muB": 0.0, "change_in_the_work_function_eV": -0.81, "atoms_around_the_adatom_A": "Hf 0.00 0.00 0.00; Rh 1.41 -0.48 -1.90; Rh -1.41 -0.48 -1.90; Rh 0.00 1.91 -1.49; Rh 0.00 -2.73 -2.33; Rh 2.68 1.83 -1.55; Rh -2.68 1.83 -1.55; Rh 0.00 0.70 -3.94"}, "saddle on the terrace": {"energy_over_the_terrace_site_eV": 0.318, "nearest_neighbours_A": "2 Rh at 2.34, 1 Rh at 2.76", "distance_beyond_the_edge's_row_A": -3.3, "height_over_the_edge's_row_A": 1.91, "most_displaced_atom_of_the_slab": "Rh, by 0.14 Å", "adatom's_Bader_charge_e": 1.23, "adatom's_Hirshfeld_moment_muB": 0.0, "change_in_the_work_function_eV": -0.82, "adatom's_rough_share_of_the_motion_along_the_path": 0.92, "atoms_around_the_adatom_A": "Hf 0.00 0.00 0.00; Rh 0.83 1.48 -1.61; Rh -0.63 -0.98 -2.04; Rh -1.88 1.34 -1.52; Rh 2.11 -0.89 -1.96; Rh -0.56 3.63 -1.29; Rh -3.26 -0.89 -2.03; Rh 0.78 -3.19 -2.43; Rh 3.47 1.39 -1.65; Rh 0.78 0.24 -4.03"}, "site at the brink": {"energy_over_the_terrace_site_eV": 0.138, "nearest_neighbours_A": "2 Rh at 2.40, 1 Rh at 2.43", "distance_beyond_the_edge's_row_A": -1.48, "height_over_the_edge's_row_A": 1.86, "most_displaced_atom_of_the_slab": "Rh, by 0.13 Å", "adatom's_Bader_charge_e": 1.2, "adatom's_Hirshfeld_moment_muB": 0.0, "change_in_the_work_function_eV": -0.82, "atoms_around_the_adatom_A": "Hf 0.00 0.00 0.00; Rh -1.42 -0.48 -1.88; Rh 1.42 -0.48 -1.88; Rh 0.00 1.90 -1.51; Rh 0.00 -2.70 -2.29; Rh 2.68 1.79 -1.55; Rh -2.69 1.79 -1.55; Rh 0.00 0.73 -3.90"}, "saddle of the descent by a hop": {"energy_over_the_terrace_site_eV": 1.235, "nearest_neighbours_A": "2 Rh at 2.30", "distance_beyond_the_edge's_row_A": 0.88, "height_over_the_edge's_row_A": 1.62, "most_displaced_atom_of_the_slab": "Rh, by 0.12 Å", "adatom's_Bader_charge_e": 1.04, "adatom's_Hirshfeld_moment_muB": 0.0, "change_in_the_work_function_eV": -0.8, "adatom's_rough_share_of_the_motion_along_the_path": 0.98, "atoms_around_the_adatom_A": "Hf 0.00 0.00 0.00; Rh 1.44 -0.56 -1.70; Rh -1.44 -0.56 -1.70; Rh 0.00 -2.79 -2.06; Rh 0.00 0.68 -3.60; Rh 4.03 -0.58 -1.75; Rh -4.03 -0.58 -1.75; Rh 2.69 -2.83 -2.09; Rh -2.70 -2.83 -2.09"}, "saddle of the descent by exchange": {"energy_over_the_terrace_site_eV": 0.467, "nearest_neighbours_A": "1 Rh at 2.34, 2 Rh at 2.46", "distance_beyond_the_edge's_row_A": -0.83, "height_over_the_edge's_row_A": 1.46, "most_displaced_atom_of_the_slab": "Rh, by 1.02 Å, with its neighbours 1 Hf at 2.34 Å", "adatom's_Bader_charge_e": 1.28, "adatom's_Hirshfeld_moment_muB": 0.0, "change_in_the_work_function_eV": -0.66, "adatom's_rough_share_of_the_motion_along_the_path": 0.35, "atoms_around_the_adatom_A": "Hf 0.00 0.00 0.00; Rh 0.00 2.07 -1.10; Rh 1.41 -1.19 -1.63; Rh -1.41 -1.19 -1.63; Rh 2.61 1.11 -1.26; Rh -2.61 1.11 -1.26; Rh 0.00 0.04 -3.55; Rh 0.00 -3.41 -2.03"}, "site at the step's foot": {"energy_over_the_terrace_site_eV": -0.901, "nearest_neighbours_A": "1 Rh at 2.51, 2 Rh at 2.56, 2 Rh at 2.67", "distance_beyond_the_edge's_row_A": 2.35, "height_over_the_edge's_row_A": -0.05, "most_displaced_atom_of_the_slab": "Rh, by 0.09 Å", "adatom's_Bader_charge_e": 1.39, "adatom's_Hirshfeld_moment_muB": 0.0, "change_in_the_work_function_eV": -0.39, "atoms_around_the_adatom_A": "Hf 0.00 0.00 0.00; Rh 0.00 -1.09 -2.26; Rh -1.36 1.21 -1.80; Rh 1.36 1.21 -1.80; Rh 1.35 -2.28 -0.31; Rh -1.35 -2.28 -0.31; Rh 2.68 -1.06 -2.20; Rh -2.68 -1.06 -2.20; Rh 0.00 3.47 -1.46"}, "saddle along the step's foot": {"energy_over_the_terrace_site_eV": -0.487, "nearest_neighbours_A": "1 Rh at 2.37, 1 Rh at 2.38, 2 Rh at 2.67", "distance_beyond_the_edge's_row_A": 2.2, "height_over_the_edge's_row_A": -0.09, "most_displaced_atom_of_the_slab": "Rh, by 0.23 Å", "adatom's_Bader_charge_e": 1.36, "adatom's_Hirshfeld_moment_muB": 0.0, "change_in_the_work_function_eV": -0.4, "adatom's_rough_share_of_the_motion_along_the_path": 0.94, "atoms_around_the_adatom_A": "Hf 0.00 0.00 0.00; Rh 0.00 1.47 -1.86; Rh 0.00 -2.37 -0.16; Rh 1.35 -0.93 -2.10; Rh -1.36 -0.93 -2.10; Rh 2.68 -2.20 -0.24; Rh -2.68 -2.20 -0.24; Rh 2.68 1.35 -1.79; Rh -2.68 1.35 -1.79; Rh 1.35 3.63 -1.42; Rh -1.36 3.63 -1.42; Rh 0.00 -3.26 -2.62"}}, "clean_surface": {"work_function_eV": {"PBEsol": 5.09, "r²SCAN+rVV10": 5.02, "RPBE": 4.78}, "largest_Hirshfeld_moment_of_an_atom_muB": {"PBEsol": 0.0, "r²SCAN+rVV10": 0.73, "RPBE": 0.0}}, "free_atom": {"moment_muB": {"PBEsol": 2.0, "r²SCAN+rVV10": 2.0, "RPBE": 2.0}}, "notes_on_the_results": {"doubts": ["The clean slab is magnetic in r²SCAN+rVV10 (up to 0.73 μB on an atom), but not in PBEsol and RPBE. That magnetism may be an error of the functional, which its values then carry."]}, "run_times": ["r²SCAN+rVV10 relaxation of a bulk metal in the DFT code (1 atoms): 9 s on 8 vCPUs (AMD EPYC).", "r²SCAN+rVV10 relaxation of a clean slab (96 atoms): 7,066 s on 16 vCPUs (AMD EPYC).", "PBEsol relaxation of a bulk metal in the DFT code (1 atoms): 8 s on 8 vCPUs (AMD EPYC).", "PBEsol relaxation of a clean slab, 2 runs (96 atoms): 196 to 647 s each on 16 vCPUs (AMD EPYC).", "search for sites and paths on the learned potential PET-MAD-S v1.6.0 (97 atoms): 432 s on 8 vCPUs (AMD EPYC).", "PBEsol single points that steer the search in the DFT code, 8 runs (97 atoms): 10 to 26 s each on one H100.", "search for sites and paths on the learned potential PET-MAD-S v1.6.0, corrected to the DFT points so far, 2 runs (97 atoms): 336 to 446 s each on 8 vCPUs (AMD EPYC, Intel Xeon).", "PBEsol points that settle a minimum, and its search for lower states, in the DFT code, 3 runs (97 atoms): 40 to 55 s each on one H100.", "PBEsol points that settle a saddle, and its search for lower states, in the DFT code, 4 runs (97 atoms): 40 to 67 s each on one H100.", "PBEsol single point of a clean slab, with the search for lower states, in the DFT code (96 atoms): 812 s on 16 vCPUs (AMD EPYC).", "PBEsol states of a free atom in the DFT code (1 atoms): 22 s on 8 vCPUs (AMD EPYC).", "PBEsol single points for the adatom's vibrations in the DFT code, 6 runs (97 atoms): 23 to 27 s each on one H100.", "r²SCAN+rVV10 single point of a clean slab, with the search for lower states, in the DFT code (96 atoms): 1,578 s on 16 vCPUs (AMD EPYC).", "r²SCAN+rVV10 states of a free atom in the DFT code (1 atoms): 61 s on 8 vCPUs (AMD EPYC).", "r²SCAN+rVV10 points that settle a minimum, and its search for lower states, in the DFT code, 3 runs (97 atoms): 66 to 78 s each on one H100.", "r²SCAN+rVV10 points that settle a saddle, and its search for lower states, in the DFT code, 4 runs (97 atoms): 73 to 127 s each on one H100.", "RPBE relaxation of a bulk metal in the DFT code (1 atoms): 8 s on 8 vCPUs (AMD EPYC).", "RPBE relaxation of a clean slab, 2 runs (96 atoms): 241 to 549 s each on 16 vCPUs (AMD EPYC).", "RPBE single point of a clean slab, with the search for lower states, in the DFT code (96 atoms): 771 s on 16 vCPUs (AMD EPYC).", "RPBE states of a free atom in the DFT code (1 atoms): 27 s on 8 vCPUs (AMD EPYC).", "RPBE points that settle a minimum, and its search for lower states, in the DFT code, 3 runs (97 atoms): 39 to 56 s each on one H100.", "RPBE points that settle a saddle, and its search for lower states, in the DFT code, 4 runs (97 atoms): 42 to 47 s each on one H100."]}